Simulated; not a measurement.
{"formula": "Ca6IrAg5", "space_group": "Cmmm", "property": "electric field gradients and quadrupole couplings", "method": {"name": "r²SCAN", "program": "dft", "known_error": "In our tests on 74 crystals, 83 quadrupole couplings of various elements lay typically 10% from the measured ones, and within 25% four times in five, though small ones can be far off."}, "notes": ["Spin–orbit coupling is left out, which can move the gradients at and beside Ir. In our tests it moved some heavy elements' by next to nothing, and Bi's in Bi₂Se₃ by over half."], "caution": "Some of these results are doubtful; see the notes after them.", "values": {"sites": null}, "structure": {"cell": {"a": 5.11, "b": 15.352, "c": 7.315}, "sites": [["Ca", "4k", 0, 0, 0.2314], ["Ca", "8n", 0, 0.3426, 0.2407], ["Ir", "2b", 0.5, 0, 0], ["Ag", "2c", 0.5, 0, 0.5], ["Ag", "4i", 0, 0.1742, 0], ["Ag", "4j", 0, 0.1704, 0.5]], "relaxed_in": "r²SCAN", "starting_structure": "a calculated one from the Alexandria database"}, "ground_state": {"method": "r²SCAN", "program": "dft", "energy_above_hull_meV_per_atom": 47, "magnetic_order": "none"}, "notes_on_the_results": {"notes": ["The gradients are for atoms at rest. Vzz is the tensor's principal value of largest size, in 10²¹ V/m², and η its asymmetry. C_Q is the size of eQVzz/h, for ¹⁹¹Ir, which has spin 3/2 and Q = +816 mb (Stone, IAEA, INDC(NDS)-0833, 2021). A site's number counts its element's sites in the structure's order. None is given as a value, since a gradient at Ir didn't settle.", "The gradient at Ir didn't settle, since its Vzz of about +2.74 changes by 1.15 on a coarser mesh of k-points.", "Vzz at other sites: Ca1 +1.20 (with η = 0.92, so of unsure sign), Ca2 −0.92, Ag1 +2.71, Ag2 +0.99, Ag3 +0.75. Vzz at Ag2 and Ag3 is unsure, since it changes much with the k-points.", "At another element's site that isn't called unsure, a coarser mesh of k-points may change the gradient by up to a quarter, or by 0.04 × 10²¹ V/m² where it is small."]}, "run_times": {"this_property": ["r²SCAN single point with electric field gradients, 2 runs (12 atoms, 800 eV cutoff): 34 s (320 k-points) and 60 s (648 k-points) on 16 vCPUs (AMD EPYC)."]}}